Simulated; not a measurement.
{"formula": "Bi12NiO20", "space_group": "C2", "property": "lattice thermal conductivity", "of": {"temperature_K": 600}, "method": {"name": "the phonons' Boltzmann equation with three-phonon, four-phonon and isotope scattering but none by electrons or spins, and wave-like tunnelling between branches, on forces from r²SCAN+U", "program": "The DFT code, phono3py 4.13 and FourPhonon 1.3, with our own scripts for the force constants", "known_error": "Our test against measurement left out runs that failed such a check."}, "notes": ["The crystal is taken as perfectly ordered, and any mixing of its elements on one kind of site, as in a solid solution, would usually lower the conductivity, and greatly if their masses differ widely.", "The forces are those of the ferromagnetic state that was calculated, at 0 K. Heat that the spins carry is left out, and so is their scattering of phonons. That scattering would lower the lattice's part, above all where the spins are disordered. In r²SCAN+U the crystal has no gap, or one of under 0.1 eV. Heat that electrons carry, which is most of a good metal's, is left out, and so is their scattering of phonons. In our test, InAs, InSb and black phosphorus, whose calculated gaps are under 0.1 eV, came within 13% of their measured conductivities. Cu, TiC and θ-TaN came within 15% of the lattice's part in published calculations that have that scattering, but W was 4 times as high. Al was about 2 to 3.5 times as high as published even without it. TiN, HfN, TaC and NbC, which were checked for their high values, were 4 to 9 times as high as published lattice parts.", "An element's sites are numbered in the order in which the structure lists them.", "The supercells' electrons are smeared by 0.2 eV, which weakens any anomaly that comes from the Fermi surface.", "Wavevectors q are in the reciprocal axes of the conventional cell.", "The vibrations are calculated without spin–orbit coupling, which can shift them with such heavy atoms.", "The remaining notes are on the crystal's structure and ground state.", "The ground state's band edges weren't searched for again with spin–orbit coupling, so its gap with that may be too wide. The ground state's two gaps alone don't show whether spin–orbit coupling has inverted the bands.", "In our tests on oxides, the gap in r²SCAN with a U missed measured ones by 0.5 eV on average, and was about as often too wide as too narrow.", "r²SCAN+U can choose the wrong magnetic order, or give one to a crystal that really has none."], "caution": "Some of these results are doubtful; see the notes after them.", "structure": {"cell": {"a": 14.282, "b": 10.22, "c": 10.158, "beta": 134.62}, "sites": [["Bi", "4c", 0.0104, 0, 0.8365], ["Bi", "4c", 0.0189, 0.3633, 0.1971], ["Bi", "4c", 0.1706, 0.6741, 0.4876], ["Bi", "4c", 0.1824, 0.0138, 0.6674], ["Bi", "4c", 0.1819, 0.7061, 0.865], ["Bi", "4c", 0.1832, 0.368, 0.6988], ["Ni", "2a", 0, 0.6914, 0], ["O", "4c", 0.0114, 0.4369, 0.6442], ["O", "4c", 0.0141, 0.9421, 0.3821], ["O", "4c", 0.0966, 0.7984, 0.208], ["O", "4c", 0.1148, 0.5979, 0.0163], ["O", "4c", 0.1274, 0.1827, 0.8802], ["O", "4c", 0.1387, 0.2063, 0.3913], ["O", "4c", 0.1944, 0.8885, 0.9982], ["O", "4c", 0.1949, 0.4978, 0.3896], ["O", "4c", 0.2494, 0.3245, 0.2374], ["O", "4c", 0.2486, 0.5584, 0.7356]], "relaxed_in": "r²SCAN+U (U = 2.4 eV on Ni)", "starting_structure": "a calculated one from the Alexandria database"}, "values": {"conductivity_W_per_m_K": null}, "ground_state": {"method": "r²SCAN+U", "program": "dft", "energy_above_hull_meV_per_atom": 45, "magnetic_order": "ferromagnetic"}, "notes_on_the_results": {"notes": ["The conductivity isn't settled, since the fitted force constants miss the cubic forces by 25.1%, where the limit is 25%. That is a failure of the fit, which in a magnet or a metal can come of the electrons changing their state as the atoms move.", "Its phonons' widths are on average 30.4% of their frequencies, counting none as over 100%, where we trust this perturbation theory only up to 8%. Without four-phonon scattering, whose calculated rates are unsure once they are so high, the mean width would be 16.7%. The solution itself came to 0.60 W/(m K), as a mean over directions. That and the figures below may be far off, and count as no values. In our tests, crystals that were too anharmonic mostly came out at 0.4 to 0.9 times their measured conductivities, but CuI at 4 times. The force constants were fitted to the forces in 70 randomly displaced supercells, without the long-range forces of Born charges, which need a gap.", "By direction, the solution came to 0.61 W/(m K) along a, 0.60 along b and 0.60 along c.", "The heat capacity is 2.48 MJ/(m³ K). In displacements as large as classical thermal motion's, the cubic forces are 25% of the harmonic ones. The strongest bonds set that figure, which says little of a loosely held atom. Over all the modes, most of which carry little heat, the phonons' widths are on average 30.4% of their frequencies, and would be 16.7% without four-phonon scattering. Four-phonon collisions make 42% of the scattering of those that carry the heat.", "Half of the heat is carried by phonons below 77 cm⁻¹, and nine tenths below 480, in a spectrum that reaches 625 and whose widest gap runs from 381 to 430. Half is carried by free paths of over 0.12 nm, in modes that hold 7.2% of the heat capacity. Half is carried by phonons that are faster than 0.96 km/s, and half by those that live longer than 0.21 ps. These medians follow whichever modes still carry the heat, so more scattering can raise them.", "By frequency, in steps of 100 cm⁻¹ from zero, the shares of the heat are 54, 13, 12, 8, 4 and 7%, with 2% above 600. By branch, counted from the lowest at each wavevector, the first 6 carry 9, 23, 8, 1, 1 and 1%, and the other 93 together 57%.", "These are the 8 modes with the largest shares of the heat on this mesh of 150 wavevectors, each with its number of equivalent wavevectors, its frequency, speed and lifetime, and their joint share: branch 2 at q = (1/3, 0, −1/5), ×2, 17 cm⁻¹, 2.1 km/s, 3.0 ps, 5.9%; branch 2 at q = (0, 1/5, 1/5), ×4, 22 cm⁻¹, 1.7 km/s, 1.4 ps, 3.3%; branch 2 at q = (0, 0, 1/5), ×2, 19 cm⁻¹, 2.0 km/s, 1.3 ps, 2.7%; branch 2 at q = (1/3, 1/5, −1/5), ×4, 19 cm⁻¹, 1.7 km/s, 1.3 ps, 2.6%; branch 1 at q = (0, 0, 1/5), ×2, 15 cm⁻¹, 1.5 km/s, 1.9 ps, 2.3%; branch 3 at q = (0, 1/5, 0), ×2, 19 cm⁻¹, 2.5 km/s, 0.77 ps, 1.7%; branch 1 at q = (1/3, 1/5, 0), ×4, 19 cm⁻¹, 1.4 km/s, 1.1 ps, 1.6%; branch 3 at q = (1/3, 0, −1/5), ×2, 24 cm⁻¹, 2.5 km/s, 0.51 ps, 1.5%. The modes nearest Γ also stand for the longer waves that the mesh misses, so their shares, and those of the lowest frequencies, depend on the mesh. The four-phonon rates are sampled at random, so the lifetime and share of a mode that is scattered mostly that way can be far off.", "It would be 8% higher without four-phonon scattering, the same with one isotope of each element, and the same by relaxation times. Tunnelling between modes gives 93% of it, or 0.56 W/(m K), which is left out of the shares of the heat above. In grains of 100 nm, whose walls scatter every phonon, it is 0.60 W/(m K), or 100% as much. That includes 0.56 W/(m K) of tunnelling, which was calculated again with the walls' scattering added to the modes' widths. Of the heat in those grains, tunnelling aside, half is carried below 79 cm⁻¹ and nine tenths below 481, and the lowest three branches carry 40%. With tunnelling, the conductivity within such a grain is 0.61 W/(m K) along a, 0.60 along b and 0.60 along c. Tunnelling isn't calculated again for the mean values without four-phonon scattering and with one isotope of each element, but is held at 0.56 W/(m K).", "By the fitted force constants, the lowest optical mode at Γ is 34 cm⁻¹, with 88% of its kinetic energy on Bi (40% on Bi6 and 21% on Bi2) and 12% on O; and the lowest mode of the waves that double the cell, at the zone-boundary point q = (1, 0, 0), is 19 cm⁻¹, with 92% of its kinetic energy on Bi (39% on Bi6 and 15% on Bi1). Under 40 cm⁻¹ the fit can be off by tens of cm⁻¹, and can hide a weak instability. A mode can be low because its atoms are heavy, so these shares needn't show which atom is held most loosely.", "At 600 K its phonons are strongly damped. Heat then also shifts their frequencies, which is left out, and can change the value by a third or more.", "A separate calculation of its harmonic spectrum, by frozen waves, found no imaginary mode at its own wavevectors.", "The remaining notes are on the crystal's structure and ground state.", "The crystal's relaxation began in space group I23 with 33 atoms in the primitive cell, and didn't keep that symmetry."]}, "run_times": {"this_property": ["Drawing of randomly displaced supercells: 16 s on 4 vCPUs (AMD EPYC).", "r²SCAN+U single point, 34 runs (330 atoms, spin-polarised): from 9.3 min (6 k-points) to 18 min (9 k-points) on 32 vCPUs (AMD EPYC), summing to 7.2 h.", "r²SCAN+U single point, 40 runs (spin-polarised): from 5.3 min (198 atoms, 6 k-points) to 15 min (264 atoms, 2×2×2 k-mesh) on 16 vCPUs (AMD EPYC), summing to 7.7 h.", "phono3py and FourPhonon, phonon Boltzmann transport with three-phonon scattering and randomly sampled four-phonon processes, after a fit of force constants to given forces (33 atoms, 150 three-phonon q-points): 36 min on 32 vCPUs (AMD EPYC).", "Together these used 373 vCPU-hours."]}}